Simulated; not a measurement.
{"series": "A free film of a compound in the phase polar orthorhombic (Pca2₁) with (011) faces, 8 layers of cations thick, at its crystal's own lattice, with 1 × (H2O taken up) on each face of the cell, with 1 × (H⁺ taken off on the polarisation's positive face and H⁺ added on its negative one) in the cell", "what_changes": "the compound", "about": "These values are gathered from the members' own records, and the series may have further members that aren't given here. A pair of members is compared in the methods that have both. The methods disagree on it if two put it in opposite orders, each by more than any stated margin, and it's otherwise too close to tell if one is within that margin. Signs are counted likewise. A percentage is null where the mean size is within the margin. Agreement between methods doesn't show that they're right.", "quantities": [{"quantity": "the mean surface energy of its two faces, against free H2O at 0 K, in J/m²", "methods_and_checks": ["Single points, in VASP unless another code is named, on r²SCAN+rVV10 structures that the learned potential PET-MAD searched, at 0 K with static nuclei. One-shot HSE06 is HSE06's energy and levels on r²SCAN+rVV10's orbitals, without self-consistency. It hasn't been checked against measurements. A search with twice the effort, from another seed, found a lower form, by over 0.02 J/m², in 3 of 34 films with an ending or moved ions that keep their phase. The largest gain was 0.09 J/m², or 8% of their mean surface energy. The records give the forms so found, but a film with no such start may have missed as much."], "members": [{"member": "HfO2", "note": "The bare film that its change counts from is only metastable, 0.36 J/m² over one that has left the phase, in r²SCAN+rVV10.", "r²SCAN+rVV10": 1.093, "r²SCAN": 0.891, "PBEsol": 0.8, "LDA": 0.874, "one-shot HSE06": 0.816}, {"member": "ZrO2", "note": "The bare film that its change counts from is only metastable, 0.37 J/m² over one that has left the phase, in r²SCAN+rVV10.", "r²SCAN+rVV10": 0.988, "r²SCAN": 0.804, "PBEsol": 0.723, "LDA": 0.802, "one-shot HSE06": 0.748}, {"member": "Hf0.5Zr0.5O2", "note": "The bare film that its change counts from is only metastable, 0.35 J/m² over one that has left the phase, in r²SCAN+rVV10.", "r²SCAN+rVV10": 1.025, "r²SCAN": 0.833, "PBEsol": 0.751, "LDA": 0.827, "one-shot HSE06": 0.769}], "agreement": {"margin": 0.02, "all methods": {"on_each_member's_sign": {"agree": 3, "disagree": 0}, "on_each_pair's_order": {"agree": 3, "disagree": 0}}, "r²SCAN against r²SCAN+rVV10": {"on_each_member's_sign": {"agree": 3, "disagree": 0}, "on_each_pair's_order": {"agree": 3, "disagree": 0}, "mean_difference": -0.193, "mean_absolute_difference_as_percent_of_the_mean_size": 18.6, "mean_absolute_difference_in_changes_between_members_as_percent_of_their_mean_size": 17.1}, "PBEsol against r²SCAN+rVV10": {"on_each_member's_sign": {"agree": 3, "disagree": 0}, "on_each_pair's_order": {"agree": 3, "disagree": 0}, "mean_difference": -0.277, "mean_absolute_difference_as_percent_of_the_mean_size": 26.8, "mean_absolute_difference_in_changes_between_members_as_percent_of_their_mean_size": 26.7}, "LDA against r²SCAN+rVV10": {"on_each_member's_sign": {"agree": 3, "disagree": 0}, "on_each_pair's_order": {"agree": 3, "disagree": 0}, "mean_difference": -0.201, "mean_absolute_difference_as_percent_of_the_mean_size": 19.4, "mean_absolute_difference_in_changes_between_members_as_percent_of_their_mean_size": 31.4}, "one-shot HSE06 against r²SCAN+rVV10": {"on_each_member's_sign": {"agree": 3, "disagree": 0}, "on_each_pair's_order": {"agree": 3, "disagree": 0}, "mean_difference": -0.258, "mean_absolute_difference_as_percent_of_the_mean_size": 24.9, "mean_absolute_difference_in_changes_between_members_as_percent_of_their_mean_size": 35.2}}}, {"quantity": "the film's energy over the compound's usual crystal, against free H2O at 0 K, in meV per cation", "methods_and_checks": ["Single points, in VASP unless another code is named, on r²SCAN+rVV10 structures that the learned potential PET-MAD searched, at 0 K with static nuclei. One-shot HSE06 is HSE06's energy and levels on r²SCAN+rVV10's orbitals, without self-consistency. It hasn't been checked against measurements. A search with twice the effort, from another seed, found a lower form, by over 0.02 J/m², in 3 of 34 films with an ending or moved ions that keep their phase. The largest gain was 0.09 J/m², or 8% of their mean surface energy. The records give the forms so found, but a film with no such start may have missed as much."], "members": [{"member": "HfO2", "note": "The bare film that its change counts from is only metastable, 0.36 J/m² over one that has left the phase, in r²SCAN+rVV10.", "r²SCAN+rVV10": 361.4, "r²SCAN": 319.9, "PBEsol": 291.7, "LDA": 301.9, "one-shot HSE06": 308.4}, {"member": "ZrO2", "note": "The bare film that its change counts from is only metastable, 0.37 J/m² over one that has left the phase, in r²SCAN+rVV10.", "r²SCAN+rVV10": 326.3, "r²SCAN": 287.2, "PBEsol": 265.8, "LDA": 276.8, "one-shot HSE06": 283.3}, {"member": "Hf0.5Zr0.5O2", "note": "The bare film that its change counts from is only metastable, 0.35 J/m² over one that has left the phase, in r²SCAN+rVV10.", "r²SCAN+rVV10": 338.5, "r²SCAN": 298.2, "PBEsol": 274.7, "LDA": 285.2, "one-shot HSE06": 291.1}], "agreement": {"margin": 3.0, "all methods": {"on_each_member's_sign": {"agree": 3, "disagree": 0}, "on_each_pair's_order": {"agree": 3, "disagree": 0}}, "r²SCAN against r²SCAN+rVV10": {"on_each_member's_sign": {"agree": 3, "disagree": 0}, "on_each_pair's_order": {"agree": 3, "disagree": 0}, "mean_difference": -40.3, "mean_absolute_difference_as_percent_of_the_mean_size": 11.8, "mean_absolute_difference_in_changes_between_members_as_percent_of_their_mean_size": 6.8}, "PBEsol against r²SCAN+rVV10": {"on_each_member's_sign": {"agree": 3, "disagree": 0}, "on_each_pair's_order": {"agree": 3, "disagree": 0}, "mean_difference": -64.7, "mean_absolute_difference_as_percent_of_the_mean_size": 18.9, "mean_absolute_difference_in_changes_between_members_as_percent_of_their_mean_size": 26.2}, "LDA against r²SCAN+rVV10": {"on_each_member's_sign": {"agree": 3, "disagree": 0}, "on_each_pair's_order": {"agree": 3, "disagree": 0}, "mean_difference": -54.1, "mean_absolute_difference_as_percent_of_the_mean_size": 15.8, "mean_absolute_difference_in_changes_between_members_as_percent_of_their_mean_size": 28.5}, "one-shot HSE06 against r²SCAN+rVV10": {"on_each_member's_sign": {"agree": 3, "disagree": 0}, "on_each_pair's_order": {"agree": 3, "disagree": 0}, "mean_difference": -47.8, "mean_absolute_difference_as_percent_of_the_mean_size": 14.0, "mean_absolute_difference_in_changes_between_members_as_percent_of_their_mean_size": 28.5}}}, {"quantity": "the film's gap, in eV", "methods_and_checks": ["Single points, in VASP unless another code is named, on r²SCAN+rVV10 structures that the learned potential PET-MAD searched, at 0 K with static nuclei. One-shot HSE06 is HSE06's energy and levels on r²SCAN+rVV10's orbitals, without self-consistency. The crystals' ionisation energies in HSE06, one-shot or self-consistent, against 9 from photoemission on oxides and GaN: 7% off on average (our mark is 10%), and 3 are too large in size; the changes between them are 71% off (mark 50%), and 24 of 27 go the right way. This missed our marks. A search with twice the effort, from another seed, found a lower form, by over 0.02 J/m², in 3 of 34 films with an ending or moved ions that keep their phase. The largest gain was 0.09 J/m², or 8% of their mean surface energy. The records give the forms so found, but a film with no such start may have missed as much. With hydrogen on the faces, the levels depend on which of several nearly tied arrangements is lowest. In 33 of our first 94 watered films with several forms, those within 0.1 eV of each other differed by over 0.5 eV in the vacuum's step, and by up to 1.9 eV, or 30% of an ionisation energy. One-shot gaps are wider than self-consistent ones by 10% in TiO2, 32% in CeO2, and within 5% of them in our other compounds that had both."], "members": [{"member": "HfO2", "note": "The bare film that its change counts from is only metastable, 0.36 J/m² over one that has left the phase, in r²SCAN+rVV10.", "r²SCAN+rVV10": 4.33, "one-shot HSE06": 5.56}, {"member": "ZrO2", "note": "The bare film that its change counts from is only metastable, 0.37 J/m² over one that has left the phase, in r²SCAN+rVV10.", "r²SCAN+rVV10": 4.03, "one-shot HSE06": 5.24}, {"member": "Hf0.5Zr0.5O2", "note": "The bare film that its change counts from is only metastable, 0.35 J/m² over one that has left the phase, in r²SCAN+rVV10.", "r²SCAN+rVV10": 4.21, "one-shot HSE06": 5.44}], "agreement": {"margin": 0.05, "one-shot HSE06 against r²SCAN+rVV10": {"on_each_member's_sign": {"agree": 3, "disagree": 0}, "on_each_pair's_order": {"agree": 3, "disagree": 0}, "mean_difference": 1.22, "mean_absolute_difference_as_percent_of_the_mean_size": 29.2, "mean_absolute_difference_in_changes_between_members_as_percent_of_their_mean_size": 6.7}}}, {"quantity": "the crystal's ionisation energy through the film's faces, as their mean, in eV", "methods_and_checks": ["Single points, in VASP unless another code is named, on r²SCAN+rVV10 structures that the learned potential PET-MAD searched, at 0 K with static nuclei. One-shot HSE06 is HSE06's energy and levels on r²SCAN+rVV10's orbitals, without self-consistency. The crystals' ionisation energies in HSE06, one-shot or self-consistent, against 9 from photoemission on oxides and GaN: 7% off on average (our mark is 10%), and 3 are too large in size; the changes between them are 71% off (mark 50%), and 24 of 27 go the right way. This missed our marks. A search with twice the effort, from another seed, found a lower form, by over 0.02 J/m², in 3 of 34 films with an ending or moved ions that keep their phase. The largest gain was 0.09 J/m², or 8% of their mean surface energy. The records give the forms so found, but a film with no such start may have missed as much. With hydrogen on the faces, the levels depend on which of several nearly tied arrangements is lowest. In 33 of our first 94 watered films with several forms, those within 0.1 eV of each other differed by over 0.5 eV in the vacuum's step, and by up to 1.9 eV, or 30% of an ionisation energy. One-shot gaps are wider than self-consistent ones by 10% in TiO2, 32% in CeO2, and within 5% of them in our other compounds that had both."], "members": [{"member": "HfO2", "note": "The bare film that its change counts from is only metastable, 0.36 J/m² over one that has left the phase, in r²SCAN+rVV10.", "r²SCAN+rVV10": 7.32, "one-shot HSE06": 8.07}, {"member": "ZrO2", "note": "The bare film that its change counts from is only metastable, 0.37 J/m² over one that has left the phase, in r²SCAN+rVV10.", "r²SCAN+rVV10": 7.19, "one-shot HSE06": 7.94}, {"member": "Hf0.5Zr0.5O2", "note": "The bare film that its change counts from is only metastable, 0.35 J/m² over one that has left the phase, in r²SCAN+rVV10.", "r²SCAN+rVV10": 7.26, "one-shot HSE06": 8.02}], "agreement": {"margin": 0.05, "one-shot HSE06 against r²SCAN+rVV10": {"on_each_member's_sign": {"agree": 3, "disagree": 0}, "on_each_pair's_order": {"agree": 2, "disagree": 0, "too_close_to_tell": 1}, "mean_difference": 0.753, "mean_absolute_difference_as_percent_of_the_mean_size": 10.4, "mean_absolute_difference_in_changes_between_members_as_percent_of_their_mean_size": 7.7}}}, {"quantity": "the energy of the change from the bare film, against free H2O at 0 K, in eV for the whole cell", "methods_and_checks": ["Single points, in VASP unless another code is named, on r²SCAN+rVV10 structures that the learned potential PET-MAD searched, at 0 K with static nuclei. One-shot HSE06 is HSE06's energy and levels on r²SCAN+rVV10's orbitals, without self-consistency. It hasn't been checked against measurements. A search with twice the effort, from another seed, found a lower form, by over 0.02 J/m², in 3 of 34 films with an ending or moved ions that keep their phase. The largest gain was 0.09 J/m², or 8% of their mean surface energy. The records give the forms so found, but a film with no such start may have missed as much."], "members": [{"member": "HfO2", "note": "The bare film that its change counts from is only metastable, 0.36 J/m² over one that has left the phase, in r²SCAN+rVV10.", "r²SCAN+rVV10": -4.929, "r²SCAN": -4.621, "PBEsol": -4.421, "LDA": -5.125, "one-shot HSE06": -4.239}, {"member": "ZrO2", "note": "The bare film that its change counts from is only metastable, 0.37 J/m² over one that has left the phase, in r²SCAN+rVV10.", "r²SCAN+rVV10": -4.485, "r²SCAN": -4.187, "PBEsol": -4.014, "LDA": -4.722, "one-shot HSE06": -3.868}, {"member": "Hf0.5Zr0.5O2", "note": "The bare film that its change counts from is only metastable, 0.35 J/m² over one that has left the phase, in r²SCAN+rVV10.", "r²SCAN+rVV10": -4.723, "r²SCAN": -4.419, "PBEsol": -4.218, "LDA": -4.917, "one-shot HSE06": -4.053}], "agreement": {"margin": 0.03, "all methods": {"on_each_member's_sign": {"agree": 3, "disagree": 0}, "on_each_pair's_order": {"agree": 3, "disagree": 0}}, "r²SCAN against r²SCAN+rVV10": {"on_each_member's_sign": {"agree": 3, "disagree": 0}, "on_each_pair's_order": {"agree": 3, "disagree": 0}, "mean_difference": 0.303, "mean_absolute_difference_as_percent_of_the_mean_size": 6.4, "mean_absolute_difference_in_changes_between_members_as_percent_of_their_mean_size": 2.3}, "PBEsol against r²SCAN+rVV10": {"on_each_member's_sign": {"agree": 3, "disagree": 0}, "on_each_pair's_order": {"agree": 3, "disagree": 0}, "mean_difference": 0.495, "mean_absolute_difference_as_percent_of_the_mean_size": 10.5, "mean_absolute_difference_in_changes_between_members_as_percent_of_their_mean_size": 8.3}, "LDA against r²SCAN+rVV10": {"on_each_member's_sign": {"agree": 3, "disagree": 0}, "on_each_pair's_order": {"agree": 3, "disagree": 0}, "mean_difference": -0.209, "mean_absolute_difference_as_percent_of_the_mean_size": 4.4, "mean_absolute_difference_in_changes_between_members_as_percent_of_their_mean_size": 9.7}, "one-shot HSE06 against r²SCAN+rVV10": {"on_each_member's_sign": {"agree": 3, "disagree": 0}, "on_each_pair's_order": {"agree": 3, "disagree": 0}, "mean_difference": 0.659, "mean_absolute_difference_as_percent_of_the_mean_size": 14.0, "mean_absolute_difference_in_changes_between_members_as_percent_of_their_mean_size": 16.4}}}, {"quantity": "the mean surface stress, in N/m", "methods_and_checks": ["Single points, in VASP unless another code is named, on r²SCAN+rVV10 structures that the learned potential PET-MAD searched, at 0 K with static nuclei. One-shot HSE06 is HSE06's energy and levels on r²SCAN+rVV10's orbitals, without self-consistency. It hasn't been checked against measurements. A search with twice the effort, from another seed, found a lower form, by over 0.02 J/m², in 3 of 34 films with an ending or moved ions that keep their phase. The largest gain was 0.09 J/m², or 8% of their mean surface energy. The records give the forms so found, but a film with no such start may have missed as much."], "members": [{"member": "HfO2", "note": "The bare film that its change counts from is only metastable, 0.36 J/m² over one that has left the phase, in r²SCAN+rVV10.", "r²SCAN+rVV10": 0.83}, {"member": "ZrO2", "note": "The bare film that its change counts from is only metastable, 0.37 J/m² over one that has left the phase, in r²SCAN+rVV10.", "r²SCAN+rVV10": 0.81}, {"member": "Hf0.5Zr0.5O2", "note": "The bare film that its change counts from is only metastable, 0.35 J/m² over one that has left the phase, in r²SCAN+rVV10.", "r²SCAN+rVV10": 0.73}]}, {"quantity": "the vacuum's level beside the polarisation's negative face, over that beside its positive one, in eV", "methods_and_checks": ["Single points, in VASP unless another code is named, on r²SCAN+rVV10 structures that the learned potential PET-MAD searched, at 0 K with static nuclei. One-shot HSE06 is HSE06's energy and levels on r²SCAN+rVV10's orbitals, without self-consistency. It hasn't been checked against measurements. A search with twice the effort, from another seed, found a lower form, by over 0.02 J/m², in 3 of 34 films with an ending or moved ions that keep their phase. The largest gain was 0.09 J/m², or 8% of their mean surface energy. The records give the forms so found, but a film with no such start may have missed as much. With hydrogen on the faces, the levels depend on which of several nearly tied arrangements is lowest. In 33 of our first 94 watered films with several forms, those within 0.1 eV of each other differed by over 0.5 eV in the vacuum's step, and by up to 1.9 eV, or 30% of an ionisation energy."], "members": [{"member": "HfO2", "note": "The bare film that its change counts from is only metastable, 0.36 J/m² over one that has left the phase, in r²SCAN+rVV10.", "r²SCAN+rVV10": -0.34, "r²SCAN": -0.35, "PBEsol": -0.26, "LDA": -0.22}, {"member": "ZrO2", "note": "The bare film that its change counts from is only metastable, 0.37 J/m² over one that has left the phase, in r²SCAN+rVV10.", "r²SCAN+rVV10": -0.12, "r²SCAN": -0.12, "PBEsol": -0.04, "LDA": -0.02}, {"member": "Hf0.5Zr0.5O2", "note": "The bare film that its change counts from is only metastable, 0.35 J/m² over one that has left the phase, in r²SCAN+rVV10.", "r²SCAN+rVV10": -0.26, "r²SCAN": -0.26, "PBEsol": -0.18, "LDA": -0.15}], "agreement": {"margin": 0.05, "all methods": {"on_each_member's_sign": {"agree": 2, "disagree": 0, "too_close_to_tell": 1}, "on_each_pair's_order": {"agree": 3, "disagree": 0}}, "r²SCAN against r²SCAN+rVV10": {"on_each_member's_sign": {"agree": 3, "disagree": 0}, "on_each_pair's_order": {"agree": 3, "disagree": 0}, "mean_difference": -0.00333, "mean_absolute_difference_as_percent_of_the_mean_size": 1.4, "mean_absolute_difference_in_changes_between_members_as_percent_of_their_mean_size": 4.5}, "PBEsol against r²SCAN+rVV10": {"on_each_member's_sign": {"agree": 2, "disagree": 0, "too_close_to_tell": 1}, "on_each_pair's_order": {"agree": 3, "disagree": 0}, "mean_difference": 0.08, "mean_absolute_difference_as_percent_of_the_mean_size": 33.3, "mean_absolute_difference_in_changes_between_members_as_percent_of_their_mean_size": 0.0}, "LDA against r²SCAN+rVV10": {"on_each_member's_sign": {"agree": 2, "disagree": 0, "too_close_to_tell": 1}, "on_each_pair's_order": {"agree": 3, "disagree": 0}, "mean_difference": 0.11, "mean_absolute_difference_as_percent_of_the_mean_size": 45.8, "mean_absolute_difference_in_changes_between_members_as_percent_of_their_mean_size": 9.1}}}, {"quantity": "the polar shift in the film's middle, as a percentage of the crystal's", "methods_and_checks": ["Single points, in VASP unless another code is named, on r²SCAN+rVV10 structures that the learned potential PET-MAD searched, at 0 K with static nuclei. One-shot HSE06 is HSE06's energy and levels on r²SCAN+rVV10's orbitals, without self-consistency. It hasn't been checked against measurements. A search with twice the effort, from another seed, found a lower form, by over 0.02 J/m², in 3 of 34 films with an ending or moved ions that keep their phase. The largest gain was 0.09 J/m², or 8% of their mean surface energy. The records give the forms so found, but a film with no such start may have missed as much. With hydrogen on the faces, the levels depend on which of several nearly tied arrangements is lowest. In 33 of our first 94 watered films with several forms, those within 0.1 eV of each other differed by over 0.5 eV in the vacuum's step, and by up to 1.9 eV, or 30% of an ionisation energy."], "members": [{"member": "HfO2", "note": "The bare film that its change counts from is only metastable, 0.36 J/m² over one that has left the phase, in r²SCAN+rVV10.", "r²SCAN+rVV10": 106.0}, {"member": "ZrO2", "note": "The bare film that its change counts from is only metastable, 0.37 J/m² over one that has left the phase, in r²SCAN+rVV10.", "r²SCAN+rVV10": 107.0}, {"member": "Hf0.5Zr0.5O2", "note": "The bare film that its change counts from is only metastable, 0.35 J/m² over one that has left the phase, in r²SCAN+rVV10.", "r²SCAN+rVV10": 105.0}]}]}